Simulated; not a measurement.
{"formula": "Zr6Zn5Sn", "space_group": "Immm", "property": "plasma frequency and Fermi velocity", "method": {"name": "r²SCAN", "program": "The DFT code and BoltzTraP2 26.3.1", "known_error": "In our tests on 28 metals, its plasma frequencies missed the measured ones by 13% in the median and were mostly too high, most of all in the magnets Fe and FeSn, at 1.7 and 2.6 times the measured."}, "notes": ["BoltzTraP2 interpolated the bands from 1105 irreducible k-points. The sums over the Fermi surface are at 300 K, without spin–orbit coupling. The plasma frequency is Drude's, unscreened. All electrons are taken to have one mean free path λ, which isn't calculated. Correlations that make electrons heavier are left out."], "values": {"plasma_frequency_eV": 3.01, "rms_fermi_velocity_1e5_m_per_s": 3.0, "resistivity_times_mean_free_path_1e-16_ohm_m2": 18.0, "lowest_plasma_frequency_eV": 2.74, "highest_plasma_frequency_eV": 3.28, "resistivity_times_mean_free_path_along_best_axis_1e-16_ohm_m2": 14.7, "resistivity_times_mean_free_path_along_worst_axis_1e-16_ohm_m2": 23.1}, "structure": {"cell": {"a": 4.389, "b": 7.86, "c": 13.193}, "sites": [["Zr", "4g", 0, 0.236, 0], ["Zr", "8l", 0, 0.2562, 0.3317], ["Zn", "2b", 0, 0.5, 0.5], ["Zn", "4i", 0, 0, 0.1714], ["Zn", "4j", 0.5, 0, 0.3308], ["Sn", "2c", 0.5, 0.5, 0]], "relaxed_in": "r²SCAN", "starting_structure": "a calculated one from the Alexandria database"}, "ground_state": {"method": "r²SCAN", "program": "dft", "energy_above_hull_meV_per_atom": 76, "magnetic_order": "none"}, "notes_on_the_results": {"notes": ["The plasma frequency is 3.28 eV along a, 2.98 along c and 2.74 along b, with a root mean square of 3.01. On their own k-mesh, these sums have 0.73 states per eV and atom at the Fermi level.", "The resistivity times λ is 14.7 × 10⁻¹⁶ Ω m² along a, 18.1 along c and 23.1 along b, with a harmonic mean of 18.0."]}, "run_times": {"this_property": ["r²SCAN single point with band energies, 8 runs (12 atoms, 225 k-points): from 9 s (bands at 64 k-points) to 37 s (bands at 552 k-points) on 16 vCPUs (AMD EPYC), summing to 2.8 min.", "BoltzTraP2, band interpolation and Boltzmann transport, 4 runs (12 atoms, 10 bands): from 3 s (159 irreducible k-points) to 9 s (1,105 irreducible k-points) on 4 vCPUs (AMD EPYC), summing to 20 s.", "Together these used 47 vCPU-minutes."]}}